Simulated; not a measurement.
{"molecule": "NiMe2(cod)", "what": "The cross section and rate for the ionisation of (1,5-cyclooctadiene)dimethylnickel by electrons, with its polarisability, in the gas", "formula": "C10H18Ni", "ligands": {"Me": "methyl", "cod": "1,5-cyclooctadiene"}, "about": "Each species is calculated as one molecule in vacuum, in its lowest form found. Molecules are chosen to fill series, and some have never been made.", "series": ["The ions of NiMe2L (L neutral), in the gas"], "method": {"structure": "The lowest form found of the neutral, a singlet, from starts that the learned potential OrbMol-v2 proposed. It was relaxed in ωB97X-D3(BJ), in PySCF.", "cross_section": "The binary-encounter-Bethe (BEB) model of Kim and Rudd (Phys. Rev. A 50, 3954), a formula with no fitted constant, on the binding and kinetic energies of Hartree–Fock orbitals from PySCF 2.15.1. Those are in def2-TZVP. The level with the largest share (55%) of the orbital that ωB97X-D3(BJ)'s ion lacks is moved to ωB97M-V's vertical ionisation energy, as is any that lies above that, and the others keep Hartree–Fock's energies, which are often too deep. The rates depend strongly on those levels, so they're rougher than the peak. It's the total over all the ions that a collision gives, but leaves out excitation followed by autoionisation. Orbitals of like energies are listed together. Atoms beyond Ne have that basis uncontracted, and SBKJC core potentials, after Huo and Kim (Chem. Phys. Lett. 319, 576). Ionisation from those cores is left out.", "on_G₀W₀'s_levels": "The same sum, on ωB97X-D3(BJ)'s orbitals in that basis, with their binding energies from PySCF's G₀W₀ (density-fitted, by analytic continuation), and with no level moved. Each estimates a band of the photoelectron spectrum, without spin–orbit coupling, though beyond about 20 eV a real band often breaks up into satellites. Levels that DFT puts deeper than 40 eV only keep DFT's energies, and are marked so. A level's make-up is Löwdin's, in the free atoms' orbitals.", "dipole_and_polarisability": "ωB97M-V without its VV10 term, in PySCF, with all electrons in x2c-TZVPPall and diffuse functions. The polarisability is the electronic part alone, from the dipole in small static fields."}, "checks_against_measurements": ["On 1 measured peak cross section of a transition metal's compound, BEB on Hartree–Fock's levels is off by 0.30 Å² (2.0%), but that is too few to judge. BEB on G₀W₀'s levels is off by 9.7%.", "The rates, and the cross sections away from the peak, aren't checked.", "On 23 measured first photoelectron bands of transition metals' compounds (mostly closed shells), G₀W₀ is off by a mean of 0.25 eV (2.6%) and at most 0.7 eV, which passes the limit of 5% that was set beforehand. Their deeper levels aren't checked.", "On 16 measured polarisabilities (of hydrides, halides, three metallocenes and OsO4), ωB97M-V is off by a mean of 0.31 Å³ (3.6%), which passes the limit of 6% that was set beforehand, as do its trends. It had no case like this one, so this counts as unchecked."], "doubts": ["Some of these results are doubtful; see the notes after them."], "vertical_ionisation_energy_eV": {"ωB97M-V": 6.78, "PBE0-D3(BJ)": 6.67, "r²SCAN-D4": 6.97, "B2GP-PLYP-D3(BJ)": 7.72}, "Hartree–Fock_orbitals_[binding_eV,kinetic_eV,electrons]": [[8.4, 61.9, 2], [8.8, 37.3, 2], [10.8, 39.8, 2], [11.6, 58.9, 2], [11.9, 64.6, 2], [12.1, 27.2, 2], [12.4, 98.6, 2], [13.0, 59.1, 2], [13.3, 41.9, 2], [13.3, 58.6, 2], [13.4, 179.9, 2, "moved to the ionisation energy"], [13.9, 61.3, 2], [13.9, 166.2, 2], [14.1, 114.1, 2], [14.5, 31.4, 2], [14.9, 83.6, 2], [15.1, 34.2, 2], [15.9, 149.3, 2], [16.4, 43.5, 2], [16.5, 31.8, 2], [17.0, 27.7, 2], [17.9, 32.2, 2], [18.0, 28.9, 2], [19.1, 35.9, 2], [20.1, 29.8, 2], [21.2, 36.4, 2], [22.4, 35.0, 2], [23.2, 36.2, 2], [23.3, 31.9, 2], [25.6, 37.6, 2], [26.6, 38.5, 2], [29.5, 38.6, 4], [31.6, 35.6, 2], [86.2, 126.4, 6], [132.3, 66.6, 2], [305.7, 435.9, 20]], "BEB_cross_section_Å²": {"8 eV": 0.0981, "10 eV": 0.669, "12 eV": 1.55, "15 eV": 3.88, "20 eV": 8.86, "30 eV": 17.0, "50 eV": 24.7, "70 eV": 26.8, "100 eV": 26.8, "200 eV": 22.3, "500 eV": 13.7, "1000 eV": 8.46}, "its_peak": {"eV": 83, "Å²": 27.0}, "BEB_rate_coefficient_for_Maxwellian_electrons_m³_per_s": {"kT = 2 eV": {"value": 9.4e-16, "with_the_methods'_highest_and_lowest_ionisation_energies": [8.1e-16, 9.6e-16]}, "kT = 3 eV": {"value": 6e-15, "with_the_methods'_highest_and_lowest_ionisation_energies": [5.6e-15, 6.1e-15]}, "kT = 5 eV": {"value": 3.5e-14, "with_the_methods'_highest_and_lowest_ionisation_energies": [3.4e-14, 3.5e-14]}, "kT = 10 eV": {"value": 1.8e-13, "with_the_methods'_highest_and_lowest_ionisation_energies": [1.7e-13, 1.8e-13]}}, "on_G₀W₀'s_levels": {"G₀W₀_levels_[binding_eV,kinetic_eV,electrons,make-up]": [[7.3, 118.3, 2, "45% C 2p, 42% Ni 3d"], [7.4, 208.5, 2, "87% Ni 3d"], [7.8, 153.2, 2, "60% Ni 3d, 33% C 2p"], [8.0, 220.3, 2, "90% Ni 3d"], [8.2, 123.5, 2, "46% Ni 3d, 44% C 2p"], [8.5, 123.4, 2, "46% C 2p, 45% Ni 3d"], [10.1, 76.5, 2, "58% C 2p, 26% Ni 3d"], [10.9, 46.3, 2, "70% C 2p"], [11.8, 36.1, 4, "65% C 2p, 32% H 1s"], [11.9, 30.2, 2, "62% C 2p, 36% H 1s"], [12.3, 34.7, 2, "59% C 2p, 35% H 1s"], [12.4, 40.1, 2, "70% C 2p, 24% H 1s"], [12.8, 34.6, 2, "64% C 2p, 31% H 1s"], [13.0, 30.6, 4, "60% C 2p, 36% H 1s"], [13.4, 34.4, 2, "74% C 2p, 21% H 1s"], [13.8, 34.4, 2, "63% C 2p, 30% H 1s"], [14.4, 35.9, 2, "91% C 2p"], [14.8, 29.9, 2, "72% C 2p, 24% H 1s"], [15.3, 28.4, 2, "68% C 2p, 27% H 1s"], [15.9, 29.4, 4, "68% C 2p, 24% H 1s"], [16.8, 30.1, 2, "57% C 2p, 28% H 1s"], [17.8, 27.6, 2, "57% C 2p, 27% H 1s"], [18.5, 36.4, 2, "48% C 2p, 27% C 2s"], [20.1, 37.1, 4, "42% C 2s, 32% H 1s"], [20.8, 33.2, 2, "52% C 2s, 40% H 1s"], [22.0, 38.4, 2, "45% C 2s, 33% C 2p"], [22.7, 38.8, 2, "45% C 2s, 34% C 2p"], [24.9, 39.4, 4, "64% C 2s"], [26.5, 36.0, 2, "69% C 2s"], [72.6, 125.7, 6, "99% Ni 3p", "DFT's"], [113.5, 66.1, 2, "98% Ni 3s", "DFT's"], [279.7, 435.5, 20, "99% C 1s", "DFT's"]], "BEB_cross_section_Å²": {"8 eV": 0.117, "10 eV": 0.941, "12 eV": 2.05, "15 eV": 5.41, "20 eV": 12.1, "30 eV": 22.1, "50 eV": 30.5, "70 eV": 32.6, "100 eV": 32.1, "200 eV": 26.3, "500 eV": 16.1, "1000 eV": 9.94}, "its_peak": {"eV": 78, "Å²": 32.7}, "BEB_rate_coefficient_for_Maxwellian_electrons_m³_per_s": {"kT = 2 eV": 1.3e-15, "kT = 3 eV": 8.3e-15, "kT = 5 eV": 4.7e-14, "kT = 10 eV": 2.3e-13}, "agreement": "Its first level, at 7.29 eV, is 7% above ωB97M-V's vertical ionisation energy without its spin–orbit shift. Its peak is 21% above that on Hartree–Fock's levels, and its rate at kT = 3 eV is 37% above theirs."}, "in_ωB97M-V": {"dipole_moment_D": 4.39, "mean_polarisability_Å³": 22.0}, "atoms_in_ωB97X-D3(BJ)_Å": "Ni 0.000 0.000 0.000; C 0.358 -0.194 -1.882; H 1.141 0.515 -2.208; H 0.667 -1.206 -2.182; H -0.568 0.047 -2.433; C -0.808 -1.739 -0.168; H -1.387 -1.883 -1.092; H -1.474 -1.947 0.691; H -0.001 -2.494 -0.161; C 1.592 0.316 2.465; C 1.920 1.638 1.744; C 1.421 1.656 0.314; C 0.221 2.150 -0.113; C -0.887 2.714 0.746; C -1.080 1.975 2.084; C -0.925 0.475 1.944; C 0.224 -0.238 2.140; H 2.332 -0.444 2.171; H 1.700 0.441 3.558; H 1.515 2.496 2.296; H 3.013 1.774 1.737; H 2.152 1.387 -0.454; H 0.089 2.283 -1.191; H -0.716 3.791 0.926; H -1.820 2.648 0.164; H -0.386 2.356 2.846; H -2.091 2.191 2.464; H -1.851 -0.095 1.823; H 0.134 -1.326 2.205", "notes_on_the_results": {"doubts": ["The double hybrid lies 0.76 eV outside the other functionals' range for the vertical ionisation energy. Either side may be wrong, as where one determinant describes a species badly.", "In the reference determinant of B2GP-PLYP-D3(BJ), NiMe2(cod)⁺ at the neutral's structure is a mixture of spins (⟨S²⟩ is 1.13, against 0.75 for a pure doublet), which makes B2GP-PLYP-D3(BJ) less sure."]}, "run_times": ["ωB97X-D3(BJ) relaxations of a neutral species, with its vibrations, and its single points in four functionals and with spin–orbit coupling, and its ions at that structure, its Hartree–Fock orbitals and its dipole in small fields, in PySCF (29 atoms): 1,202 s on 16 vCPUs (Intel Xeon).", "ωB97X-D3(BJ) single points of a neutral and its cation, with the neutral's Hartree–Fock orbitals and G0W0 levels, in PySCF (29 atoms): 643 s on 16 vCPUs (Intel Xeon)."]}